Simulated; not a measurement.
{"material": "HfO2 with Nb on 6.25% of the cation sites and N on 3.12% of the anion sites, stress-free", "series": ["Fluorite oxides with 2 Nb on cation sites and 2 N on anion sites, in a cell of 32 formula units, stress-free: the host changes", "HfO2 with n Nb on cation sites and n N on anion sites, in a cell of 32 formula units, stress-free: the number n changes", "HfO2 with 2 X on cation sites and 2 N on anion sites, in a cell of 32 formula units, stress-free: the element X changes"], "method": "Plane-wave PAW DFT in our DFT code, with static nuclei, in a neutral periodic cell of 32 formula units, Hf30Nb2O62N2. Structures were searched with the learned potential PET-MAD, which also proposed the steps, and relaxed on r²SCAN+rVV10's forces at the k-point (¼, ¼, ¼). Values in r²SCAN, PBEsol and LDA are each relaxed again in that functional, on its own lattice, and HSE06's are single points on the r²SCAN+rVV10 structures. Energies, gaps and charges are taken on four k-points that include Γ, after a search for lower electronic states, which also tries spin in the main method, and in the others if the gap is narrow. A gap is between the last filled and the first empty level there, a defect's included. The smooth cutoff is centred at 570 eV, or 510 eV in HSE06. The cell's edges are free and its angles held. The polar phase's long axis is a, its polar and spacer layers alternate along b, and its polar axis is c. Space groups are those of the pure oxides. The starting state was tested for a plateau by relaxing its atoms further, towards 0.001 eV/Å, and then its cell if they moved, and any fall of over 0.5 meV per formula unit was kept. The reversed states and any minimum on a route weren't tested so. The cations are in one fixed quasi-random arrangement. Coordinations are Hoppe's effective ones, with their weighted bond lengths. The dopants' and vacancies' sites aren't searched again in the reversed state, so it can differ in energy. Uniform reversal is a climbing elastic band on which the rows of anions along c are held in step, as is the ions' net shift along a and b. The atoms are otherwise free. A barrier is its top over the starting state. That top wasn't tested for a second unstable direction, so a lower way may lie beside it. The polarisation is half the charge that a reversal moves along c, by Berry phases. Those phases, and the images' and the reversed state's energies, are at (¼, ¼, ¼). The steepest slope is the field along c at which the band's own path would run downhill throughout. Nothing is relaxed in a field, so it only estimates the intrinsic coercive field. Real films switch by nuclei and moving walls, at lower fields. The free path holds no atoms, and its barrier depends on the cell's size. It was searched with PET-MAD, on which its way between the saddles rests. The other methods have only the saddle that is highest in the main one.", "known_errors": ["The checks against measurements give mean differences, for r²SCAN+rVV10 unless another method is named. Our marks were set beforehand. A value's is in brackets, and changes between compositions or stresses have to be within 50% of their size, with 80% going the right way.", "The polarisation by the tetragonal route, against spontaneous ones inferred from Y-doped HfO2 films: 12% off on 3 values (mark 20%). This met our marks.", "That polarisation, against √3 times the remanent one of (111) HfO2 films with Ce, Y or Zr: 2.1 times as large on 5 values (mark 20%); the changes are 46% off; 2 of 2 go the right way. This missed our marks. A remanent value counts only the part of a film that is polar and switches.", "The steepest slope of a uniform reversal's energy against its polarisation, on the route where it's least, against the coercive fields along c of (111) HfO2 films with Ce, Y or Zr: 7.7 times as large on 5 values (mark 50%). This missed our marks. Films switch by nuclei and moving walls.", "Barriers have no measured values. Other dopants weren't checked, nor the effects of vacancies or strain.", "VASP's r²SCAN+rVV10 differs by 4% on 22 barriers (of 74 meV per formula unit on average).", "In undoped crystals, on 24 barriers (of 106 meV per formula unit on average), the differences from the RPA are 5% for r²SCAN+rVV10, 7% for r²SCAN, 5% for PBEsol, 9% for LDA and 12% for HSE06.", "The free path is searched twice, the second time harder, and the lower sound one is kept. ", "Our DFT code warns that the Berry phases' mesh is coarse, but 2×2×4 k-points changed 15 polarisations by 0.3% at most.", "Another quasi-random arrangement of the dopants changed 48 uniform barriers by 11% on average, and 37 meV per formula unit at most."], "starting_state": {"r²SCAN+rVV10": {"a_b_c_A": [5.232, 5.009, 5.043], "volume_per_cation_site_A3": 33.04, "by_element": {"Nb": {"coordination": 6.2, "bond_A": 2.053, "bader_charge_e": 2.78}, "Hf": {"coordination": 6.8, "bond_A": 2.132, "bader_charge_e": 2.73}, "O": {"coordination": 3.4, "bond_A": 2.127, "bader_charge_e": -1.36}, "N": {"coordination": 3.4, "bond_A": 2.08, "bader_charge_e": -1.59}}, "mean_anion_shifts_from_fluorite_A": {"tetragonal_along_a": 0.358, "polar_along_c": 0.282, "antipolar_along_c": 0.283}}, "gap_eV": {"r²SCAN+rVV10": 3.56, "HSE06": 4.56}}, "uniform_reversal": {"by the tetragonal structure": {"motion": "The threefold oxygens go back through their fluorite sites, and the same layers end polar.", "barrier_meV_per_formula_unit": {"r²SCAN+rVV10": 76.3, "r²SCAN": 72.5, "PBEsol": 73.5, "LDA": 75.5, "HSE06": 67.6}, "polarisation_uC_per_cm2": {"r²SCAN+rVV10": 53.6, "r²SCAN": 51.4, "PBEsol": 54.1, "LDA": 56.7}, "steepest_slope_as_a_field_there_and_back_MV_per_cm": {"r²SCAN+rVV10": [17.1, 19.8], "r²SCAN": [15.8, 18.8], "PBEsol": [17.4, 19.6], "LDA": [18.5, 20.5]}, "reversed_state's_energy_meV_per_formula_unit": {"r²SCAN+rVV10": -2.2, "r²SCAN": -2.1, "PBEsol": -3.0, "LDA": -3.3}, "r²SCAN+rVV10": {"tetragonal_minimum": "a distorted one, in which only 57% of the Hf and Zr that could have eight bonds keep them", "anions'_mean_travel_against_the_cations_A": 0.566, "effective_charge_of_an_anion_over_that_travel_e": -1.95, "images": {"charge_switched_uC_per_cm2": [0.0, 7.6, 15.6, 24.9, 35.8, 46.9, 55.5, 64.7, 74.2, 84.8, 93.2, 100.3, 107.2], "energy_meV_per_formula_unit": [0.0, 11.7, 38.6, 65.0, 74.7, 69.6, 64.7, 71.0, 76.3, 65.4, 37.7, 9.9, -2.2], "largest_force_left_eV_per_A": 0.04}}, "top": {"r²SCAN+rVV10": {"a_b_c_A": [5.214, 5.05, 5.058], "volume_per_cation_site_A3": 33.29, "by_element": {"Nb": {"coordination": 4.7, "bond_A": 1.968, "bader_charge_e": 2.74}, "Hf": {"coordination": 6.4, "bond_A": 2.125, "bader_charge_e": 2.73}, "O": {"coordination": 3.1, "bond_A": 2.117, "bader_charge_e": -1.36}, "N": {"coordination": 2.8, "bond_A": 2.037, "bader_charge_e": -1.59}}, "mean_anion_shifts_from_fluorite_A": {"tetragonal_along_a": 0.312, "polar_along_c": -0.104, "antipolar_along_c": -0.075}}, "gap_eV": {"r²SCAN+rVV10": 3.78, "HSE06": 4.8}}}, "with the layers changing roles": {"motion": "The spacer layers turn polar as the polar ones turn into spacers. Halfway is the Pbcn structure, or the tetragonal one where the antipolar shift vanishes.", "barrier_meV_per_formula_unit": {"r²SCAN+rVV10": 80.4, "r²SCAN": 53.7, "PBEsol": 81.6, "HSE06": 40.7}, "HSE06_along_the_band": {"about": "The r²SCAN+rVV10 top is image 8, where the start is 0. HSE06 was run on each inner image whose r²SCAN+rVV10 energy over the start is positive and exceeds 80% of HSE06's at that top, and its highest counts as its top. Its own path wasn't relaxed.", "energy_by_image_meV_per_formula_unit": {"2": 27.6, "3": 38.6, "4": 34.7, "5": 5.1, "6": -15.8, "7": 6.7, "8": 37.2, "9": 40.7, "10": 29.2}}, "another_way": "In r²SCAN+rVV10 this band keeps an antipolar shift halfway, as the Pbcn structure does. A second band to the same state, begun by the tetragonal structure, has a barrier of 79.3 meV per formula unit.", "polarisation_uC_per_cm2": {"r²SCAN+rVV10": 54.9, "r²SCAN": 52.7, "PBEsol": 55.4, "LDA": 58.1}, "steepest_slope_as_a_field_there_and_back_MV_per_cm": {"r²SCAN+rVV10": [14.3, 15.0], "r²SCAN": [19.4, 17.0], "PBEsol": [14.3, 14.5], "LDA": [19.4, 19.8]}, "reversed_state's_energy_meV_per_formula_unit": {"r²SCAN+rVV10": 0.4, "r²SCAN": 0.6, "PBEsol": 2.9, "LDA": 3.4}, "antipolar_shift_near_halfway_A": {"r²SCAN+rVV10": 0.4, "r²SCAN": 0.4, "PBEsol": 0.4, "LDA": 0.39}, "r²SCAN+rVV10": {"anions'_mean_travel_against_the_cations_A": 0.572, "effective_charge_of_an_anion_over_that_travel_e": -1.98, "images": {"charge_switched_uC_per_cm2": [0.0, 10.8, 22.3, 32.2, 39.6, 49.8, 55.7, 61.0, 71.2, 78.1, 87.6, 99.0, 109.8], "energy_meV_per_formula_unit": [0.0, 15.9, 49.2, 72.5, 78.9, 65.1, 53.9, 66.3, 80.6, 74.1, 50.7, 16.2, 0.4], "largest_force_left_eV_per_A": 0.03}}, "top": {"r²SCAN+rVV10": {"a_b_c_A": [5.5, 4.991, 5.108], "volume_per_cation_site_A3": 35.06, "by_element": {"Nb": {"coordination": 5.0, "bond_A": 1.979, "bader_charge_e": 2.74}, "Hf": {"coordination": 5.8, "bond_A": 2.088, "bader_charge_e": 2.73}, "O": {"coordination": 2.9, "bond_A": 2.084, "bader_charge_e": -1.36}, "N": {"coordination": 2.2, "bond_A": 1.956, "bader_charge_e": -1.53}}, "mean_anion_shifts_from_fluorite_A": {"tetragonal_along_a": 0.483, "polar_along_c": -0.099, "antipolar_along_c": 0.31}}, "gap_eV": {"r²SCAN+rVV10": 3.83, "HSE06": 4.87}}}, "across the cation planes": {"motion": "The threefold oxygens go on through a plane of cations, by the Pbcm structure. That moves charge the opposite way to the other two routes.", "barrier_meV_per_formula_unit": {"r²SCAN+rVV10": 162.4, "r²SCAN": 174.6, "PBEsol": 163.4, "LDA": 161.7, "HSE06": 190.9}, "polarisation_uC_per_cm2": {"r²SCAN+rVV10": 67.6, "r²SCAN": 68.9, "PBEsol": 67.3, "LDA": 67.0}, "steepest_slope_as_a_field_there_and_back_MV_per_cm": {"r²SCAN+rVV10": [17.2, 17.1], "r²SCAN": [17.9, 17.8], "PBEsol": [17.7, 17.7], "LDA": [18.7, 18.8]}, "reversed_state's_energy_meV_per_formula_unit": {"r²SCAN+rVV10": 6.7, "r²SCAN": 8.0, "PBEsol": 5.5, "LDA": 4.4}, "r²SCAN+rVV10": {"anions'_mean_travel_against_the_cations_A": 0.684, "effective_charge_of_an_anion_over_that_travel_e": -2.04, "images": {"charge_switched_uC_per_cm2": [0.0, 20.3, 35.0, 51.3, 68.5, 84.5, 100.4, 114.9, 126.5, 135.2], "energy_meV_per_formula_unit": [0.0, 10.8, 46.1, 97.8, 143.8, 162.3, 146.6, 105.0, 55.3, 18.9, 6.7], "largest_force_left_eV_per_A": 0.03}}, "top": {"r²SCAN+rVV10": {"a_b_c_A": [5.255, 4.96, 4.96], "volume_per_cation_site_A3": 32.32, "by_element": {"Nb": {"coordination": 5.5, "bond_A": 2.009, "bader_charge_e": 2.76}, "Hf": {"coordination": 6.2, "bond_A": 2.115, "bader_charge_e": 2.71}, "O": {"coordination": 3.0, "bond_A": 2.095, "bader_charge_e": -1.35}, "N": {"coordination": 3.5, "bond_A": 2.072, "bader_charge_e": -1.59}}, "mean_anion_shifts_from_fluorite_A": {"tetragonal_along_a": 0.366, "polar_along_c": 0.616, "antipolar_along_c": 0.618}}, "gap_eV": {"r²SCAN+rVV10": 3.62, "HSE06": 4.62}}}}, "easiest_uniform_route": {"r²SCAN+rVV10": "by the tetragonal structure", "r²SCAN": "with the layers changing roles", "LDA": "by the tetragonal structure", "HSE06": "with the layers changing roles", "note": "r²SCAN+rVV10 counts the second band with the layers changing roles. The other methods have only the first bands."}, "lowest_free_path_found": {"search": "PET-MAD relaxed 14 paths, towards 3 reversed states. The one that was kept, by its r²SCAN+rVV10 top, began as the route across the cation planes, taken by single rows of oxygen. It has 5 high summits in PET-MAD, of which r²SCAN+rVV10 refined 1.", "barrier_meV_per_formula_unit": {"r²SCAN+rVV10": 62.3, "PBEsol": 59.9, "LDA": 59.4}, "PET-MAD": {"deepest_well_on_the_way_under_both_polar_states_meV_per_formula_unit": 10}, "r²SCAN+rVV10": {"barrier_eV_per_cell": 1.99, "barrier_over_the_lowest_uniform_one": 0.82, "rows_of_oxygen_at_the_top": {"under a fifth of the way": 0, "on their way": 3, "over four fifths of the way": 5}}, "top": {"r²SCAN+rVV10": {"a_b_c_A": [5.218, 4.985, 5.04], "volume_per_cation_site_A3": 32.78, "by_element": {"Nb": {"coordination": 6.2, "bond_A": 2.051, "bader_charge_e": 2.78}, "Hf": {"coordination": 6.7, "bond_A": 2.131, "bader_charge_e": 2.72}, "O": {"coordination": 3.3, "bond_A": 2.123, "bader_charge_e": -1.35}, "N": {"coordination": 3.7, "bond_A": 2.089, "bader_charge_e": -1.6}}, "mean_anion_shifts_from_fluorite_A": {"tetragonal_along_a": 0.318, "polar_along_c": 0.815, "antipolar_along_c": 0.815}}, "gap_eV": {"r²SCAN+rVV10": 3.51, "HSE06": 4.52}}}, "changes": {"from": "HfO2, stress-free", "the barrier to uniform reversal by the tetragonal structure, in meV per formula unit": {"r²SCAN+rVV10": -9.3, "r²SCAN": -12.1, "PBEsol": -6.3, "LDA": -3.4, "HSE06": -12.6, "methods_agree_on_the_sign": "yes"}, "the barrier to uniform reversal with the layers changing roles, in meV per formula unit": {"r²SCAN": -11.8, "HSE06": -11.3, "methods_agree_on_the_sign": "yes"}, "the barrier to uniform reversal across the cation planes, in meV per formula unit": {"r²SCAN+rVV10": -5.3, "r²SCAN": -7.4, "PBEsol": -7.1, "LDA": -4.5, "HSE06": -9.2, "methods_agree_on_the_sign": "yes"}, "the barrier on the lowest free path found, in meV per formula unit": {"r²SCAN+rVV10": 1.4, "PBEsol": -0.1, "LDA": -0.3, "methods_agree_on_the_sign": "too close to tell"}, "the polarisation that reverses by the tetragonal structure, in μC/cm²": {"r²SCAN+rVV10": -0.3, "r²SCAN": -0.8, "PBEsol": -0.3, "LDA": -0.2, "methods_agree_on_the_sign": "too close to tell"}, "the polarisation that reverses across the cation planes, in μC/cm²": {"r²SCAN+rVV10": -0.6, "r²SCAN": -0.4, "PBEsol": -0.4, "LDA": -0.4, "methods_agree_on_the_sign": "yes"}}, "r²SCAN+rVV10_structure_at_the_top_by_the_tetragonal_structure": {"cell_A": [[10.427, 0.0, 0.0], [0.0, 10.1, 0.0], [0.0, 0.0, 10.116]], "fractional_positions": {"Nb": "0.9992 0.0026 0.0225; 0.2623 0.5223 0.2927", "Hf": "0.0090 0.0041 0.5128; 0.9965 0.2379 0.2543; 0.0029 0.2403 0.7661; 0.9887 0.4918 0.0184; 0.9959 0.4963 0.5202; 0.9953 0.7478 0.2747; 0.0007 0.7470 0.7757; 0.2608 0.0110 0.2755; 0.2579 0.0011 0.7736; 0.2508 0.2614 0.0317; 0.2490 0.2566 0.5289; 0.2550 0.5077 0.7869; 0.2407 0.7466 0.0303; 0.2351 0.7468 0.5315; 0.4867 0.0064 0.0252; 0.4916 0.0048 0.5238; 0.5079 0.2517 0.2829; 0.5008 0.2565 0.7789; 0.4941 0.5088 0.0372; 0.4921 0.5119 0.5354; 0.5151 0.7446 0.2847; 0.5141 0.7470 0.7811; 0.7508 0.9983 0.2683; 0.7476 0.9999 0.7669; 0.7406 0.2362 0.0183; 0.7497 0.2383 0.5187; 0.7601 0.4944 0.2746; 0.7555 0.4939 0.7698; 0.7434 0.7432 0.0262; 0.7509 0.7461 0.5274", "O": "0.1474 0.1182 0.1379; 0.1070 0.1329 0.3891; 0.1516 0.1188 0.6423; 0.0926 0.1028 0.8876; 0.0903 0.3608 0.1260; 0.1703 0.3899 0.3906; 0.0896 0.3578 0.6262; 0.1569 0.3570 0.8778; 0.1531 0.6269 0.1709; 0.1002 0.6320 0.4112; 0.1444 0.6183 0.6620; 0.1030 0.6167 0.9131; 0.0807 0.8628 0.1237; 0.1567 0.8762 0.3807; 0.0867 0.8630 0.6311; 0.1658 0.8524 0.8712; 0.3960 0.1466 0.1499; 0.3548 0.1389 0.4018; 0.4001 0.1389 0.6499; 0.3438 0.1342 0.9017; 0.3354 0.4063 0.1462; 0.4148 0.3883 0.3936; 0.3426 0.3913 0.6458; 0.4043 0.3848 0.9006; 0.3982 0.6480 0.1488; 0.3931 0.6409 0.6570; 0.3550 0.6351 0.9052; 0.3261 0.9072 0.1104; 0.4179 0.9033 0.3579; 0.3342 0.9008 0.6102; 0.4168 0.8977 0.8639; 0.6412 0.1113 0.1374; 0.6051 0.1125 0.3882; 0.6472 0.1154 0.6354; 0.5961 0.1166 0.8878; 0.5894 0.3653 0.1385; 0.6657 0.3564 0.3829; 0.5937 0.3715 0.6415; 0.6572 0.3639 0.8868; 0.6482 0.6172 0.1569; 0.6103 0.6120 0.4079; 0.6473 0.6240 0.6570; 0.6027 0.6178 0.9080; 0.5846 0.8615 0.1269; 0.6618 0.8581 0.3834; 0.5907 0.8664 0.6315; 0.6644 0.8606 0.8819; 0.8547 0.1290 0.3836; 0.8997 0.1228 0.6325; 0.8458 0.1364 0.8760; 0.8400 0.3706 0.1287; 0.9178 0.3840 0.3717; 0.8417 0.3788 0.6250; 0.9091 0.3850 0.8710; 0.9015 0.6137 0.1505; 0.8539 0.6271 0.3971; 0.8990 0.6209 0.6481; 0.8508 0.6282 0.8968; 0.8382 0.8545 0.1600; 0.9051 0.8776 0.4018; 0.8445 0.8662 0.6579; 0.9104 0.8823 0.9047", "N": "0.3562 0.6382 0.4016; 0.8942 0.1096 0.1292"}}, "run_times": ["tighter r²SCAN+rVV10 relaxations of the phases in our DFT code, 15 runs (96 atoms): 57 to 391 s each on 8 vCPUs (AMD EPYC, Intel Xeon).", "one route's r²SCAN+rVV10 relaxations and elastic bands in our DFT code, with starts and steps from PET-MAD, 5 runs (96 atoms): 658 to 1,732 s each on 8 vCPUs (AMD EPYC, Intel Xeon).", "a search for paths with PET-MAD, and its r²SCAN+rVV10 saddles in our DFT code, 2 runs (96 atoms): 1,533 to 1,858 s each on 16 vCPUs (Intel Xeon).", "r²SCAN+rVV10 single points in our DFT code, with a search for lower electronic states and Bader charges (96 atoms): 3,998 s on 8 vCPUs (Intel Xeon).", "the phases, bands and saddle relaxed again in r²SCAN, in our DFT code, with steps from PET-MAD (96 atoms): 2,169 s on 8 vCPUs (Intel Xeon).", "tighter r²SCAN relaxations of the phases in our DFT code (96 atoms): 232 s on 8 vCPUs (AMD EPYC).", "r²SCAN single points in our DFT code, with a search for lower electronic states (96 atoms): 1,698 s on 8 vCPUs (Intel Xeon).", "the phases, bands and saddle relaxed again in PBEsol, in our DFT code, with steps from PET-MAD (96 atoms): 1,888 s on 8 vCPUs (AMD EPYC).", "tighter PBEsol relaxations of the phases in our DFT code (96 atoms): 260 s on 8 vCPUs (Intel Xeon).", "PBEsol single points in our DFT code, with a search for lower electronic states (96 atoms): 539 s on 8 vCPUs (Intel Xeon).", "the phases, bands and saddle relaxed again in LDA, in our DFT code, with steps from PET-MAD (96 atoms): 3,132 s on 8 vCPUs (Intel Xeon).", "tighter LDA relaxations of the phases in our DFT code (96 atoms): 320 s on 8 vCPUs (Intel Xeon).", "LDA single points in our DFT code, with a search for lower electronic states (96 atoms): 386 s on 8 vCPUs (Intel Xeon).", "HSE06 single points in our DFT code, with a search for lower electronic states (96 atoms): 3,453 s on 16 vCPUs (Intel Xeon).", "r²SCAN+rVV10 single points in our DFT code, with a search for lower electronic states and Berry phases (96 atoms): 2,340 s on 8 vCPUs (AMD EPYC).", "r²SCAN single points in our DFT code, with a search for lower electronic states and Berry phases (96 atoms): 3,828 s on 8 vCPUs (Intel Xeon).", "PBEsol single points in our DFT code, with a search for lower electronic states and Berry phases (96 atoms): 646 s on 8 vCPUs (AMD EPYC).", "LDA single points in our DFT code, with a search for lower electronic states and Berry phases (96 atoms): 687 s on 8 vCPUs (AMD EPYC).", "r²SCAN+rVV10 single points in our DFT code, with a search for lower electronic states, 3 runs (96 atoms): 220 to 385 s each on 8 vCPUs (AMD EPYC, Intel Xeon).", "HSE06 single points in our DFT code, with a search for lower electronic states (96 atoms): 96 s on one H100."]}